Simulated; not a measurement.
{"material": "amorphous Al₀.₈Tm₀.₂O₁.₅ on GaAs", "family": "amorphous insulators on silicon, germanium and other cubic channels", "design": {"channel": "GaAs", "host": "Al", "guest": "Tm", "share": 0.2, "nitrogen": 0}, "what": "one cell of amorphous Al₀.₈Tm₀.₂O₁.₅", "formula": "Al37Tm9O69", "method": "Quenched from the melt with the learned potential PET-MAD, which also gave the vibrations, and relaxed with its cell in r²SCAN (our DFT code). The gap with vibrations is from one snapshot, so its difference from the gap at rest is noisy. A gap is at Γ. It passes over one filled level for every 20 anions, and up to as many empty ones that are spread over fewer than ten atoms. Our DFT code is version 0.2.0, and VASP is version 6.6.1, in our patched build r10. PET-MAD gives forces in two ways, as the gradient of its energy and by a quicker direct prediction, which needn't agree with it. This cell was quenched with the gradient, and the glasses in the method's own check against measurements with the direct forces. The optical permittivity is from r²SCAN in VASP.", "check_against_measurements": {"summary": "This method failed its check, against internal photoemission from one group on 12 channels and photoemission from seven groups on silicon. Between channels, a change in the insulator's conduction edge over the channel's valence edge was 0.68 eV off (root mean square), where 0.5 was allowed and predicting no change gives 0.70. A change of insulator was 0.69 eV off for electrons, against 0.64, and 0.87 for holes, against 0.92. Without silica, both were about twice as far off as predicting no change. Against internal photoemission, the conduction edges of insulators other than silica lay 0.5 eV too low on silicon, on average, and 0.5 eV too high on germanium. Barriers for holes were 0.7 eV too high on average, and Al₂O₃'s and HfO₂'s on silicon 0.9 to 2.3 eV too high. Nine of the alloy channels weren't compared, SiGe among them. The channel's gap, which the barrier for electrons subtracts, is unchecked, as are the density, the permittivity and the bonds.", "properties": {}}, "known_limit": "Where our DFT code holds a lanthanide's 4f shell in the core, it uses pslibrary's PAW files with an added f projector. That projector was set by agreement with VASP, so a repeat in VASP isn't wholly independent.", "caveats": ["The learned potential treated Tm as Lu. DFT has Tm with its 4f shell in the core, so the edges leave out any 4f levels.", "By our own rule, a cell is partly crystallised if its cations' strongest Bragg peak is over half a perfect crystal's. Glassy ones have 0.15 to 0.4 of it, and some lie between.", "The hybrid's gaps of these glasses can miss those of real films by about 2 eV either way. Silica's is 9.9 eV against a measured 8.9 (Afanas'ev and Stesmans, 2000)."], "quench_ps": 13.8, "partly_crystallised": false, "density_g_cm3": 4.453, "optical_permittivity_zz": 2.95, "gap_ev": {"r2scan": 4.494, "hse06": 5.547, "dielectric_dependent_pbe0": 7.169, "dielectric_dependent_pbe0_with_vibrations": 6.884}, "cations": {"Al": {"anions_around": 4.378, "median_bond_angstrom": 1.787}, "Tm": {"anions_around": 6.556, "median_bond_angstrom": 2.264}}, "largest_force_left_ev_angstrom": 0.017, "structure_from_learned_potential": {"lattice_angstrom": [[11.133, 0.0, 0.0], [0.0, 11.133, 0.0], [0.0, 0.0, 11.133]], "sites_fractional": [["O", 0.405, 0.2586, 0.0297], ["O", 0.8315, 0.168, 0.2281], ["O", 0.9263, 0.5786, 0.6071], ["O", 0.9891, 0.9601, 0.5404], ["Al", 0.4311, 0.0967, 0.0329], ["O", 0.7721, 0.1416, 0.8872], ["O", 0.5754, 0.6327, 0.9612], ["Al", 0.5777, 0.3706, 0.2556], ["Al", 0.7799, 0.3654, 0.1233], ["Al", 0.6538, 0.812, 0.6506], ["O", 0.934, 0.3484, 0.134], ["Al", 0.2608, 0.8713, 0.9957], ["Al", 0.3572, 0.6866, 0.2912], ["O", 0.5303, 0.1939, 0.7606], ["Al", 0.7952, 0.2076, 0.3769], ["O", 0.9616, 0.1074, 0.0338], ["Al", 0.7696, 0.5523, 0.624], ["Al", 0.0372, 0.3255, 0.4892], ["Al", 0.984, 0.1934, 0.1705], ["Al", 0.4795, 0.1584, 0.3363], ["O", 0.0266, 0.2817, 0.6388], ["O", 0.1331, 0.9505, 0.9479], ["O", 0.9505, 0.4063, 0.868], ["O", 0.678, 0.0021, 0.6927], ["Al", 0.6403, 0.0955, 0.8195], ["Al", 0.0432, 0.6552, 0.6904], ["O", 0.3064, 0.4715, 0.5862], ["O", 0.9253, 0.8554, 0.1255], ["O", 0.7328, 0.4231, 0.265], ["O", 0.7276, 0.0053, 0.1073], ["O", 0.5553, 0.8273, 0.5256], ["Al", 0.0769, 0.0964, 0.9248], ["O", 0.9017, 0.3043, 0.4224], ["Tm", 0.8811, 0.2648, 0.7538], ["Tm", 0.3535, 0.3113, 0.5078], ["O", 0.1286, 0.5557, 0.7775], ["Al", 0.2375, 0.5989, 0.0726], ["Al", 0.7551, 0.8662, 0.1924], ["O", 0.3883, 0.6236, 0.7436], ["O", 0.1805, 0.7413, 0.0339], ["O", 0.6992, 0.7623, 0.083], ["O", 0.5294, 0.4295, 0.807], ["O", 0.2432, 0.5947, 0.2317], ["O", 0.6062, 0.8868, 0.2783], ["Al", 0.566, 0.7615, 0.3783], ["Tm", 0.4944, 0.5623, 0.5833], ["O", 0.3593, 0.5538, 0.9871], ["O", 0.6392, 0.2778, 0.1143], ["O", 0.6723, 0.6708, 0.2904], ["O", 0.7614, 0.4385, 0.7382], ["Tm", 0.5283, 0.4182, 0.9908], ["Al", 0.394, 0.1144, 0.7463], ["Al", 0.7665, 0.5543, 0.3463], ["Tm", 0.9008, 0.9276, 0.7268], ["O", 0.0067, 0.0874, 0.7787], ["Tm", 0.0687, 0.4518, 0.2283], ["O", 0.7172, 0.235, 0.648], ["O", 0.5372, 0.5006, 0.1694], ["O", 0.0978, 0.7023, 0.5448], ["O", 0.4301, 0.9655, 0.7091], ["Al", 0.6541, 0.1092, 0.5732], ["Al", 0.4872, 0.9014, 0.8401], ["O", 0.0566, 0.0599, 0.2572], ["Al", 0.0106, 0.5906, 0.4647], ["O", 0.3205, 0.1106, 0.8866], ["O", 0.129, 0.2466, 0.9458], ["O", 0.3281, 0.1002, 0.3512], ["O", 0.4536, 0.7379, 0.1665], ["O", 0.7082, 0.5232, 0.4861], ["O", 0.3547, 0.9614, 0.0899], ["O", 0.9219, 0.5865, 0.3344], ["O", 0.5159, 0.1057, 0.4921], ["O", 0.5105, 0.0825, 0.1863], ["Al", 0.8451, 0.9374, 0.4724], ["Al", 0.702, 0.7331, 0.9263], ["Al", 0.2776, 0.5084, 0.7348], ["Al", 0.18, 0.1485, 0.3144], ["O", 0.0936, 0.4606, 0.432], ["O", 0.0153, 0.7866, 0.7676], ["Al", 0.2845, 0.2614, 0.9277], ["Al", 0.6723, 0.1344, 0.1825], ["O", 0.1199, 0.4973, 0.0403], ["Al", 0.6003, 0.3373, 0.7036], ["O", 0.6182, 0.8178, 0.8146], ["Al", 0.8205, 0.4958, 0.8793], ["O", 0.445, 0.3157, 0.3288], ["O", 0.0972, 0.8301, 0.3412], ["O", 0.5234, 0.3726, 0.5703], ["Al", 0.4324, 0.6532, 0.8915], ["Tm", 0.3954, 0.9527, 0.5063], ["O", 0.4571, 0.6387, 0.4055], ["Al", 0.1077, 0.8533, 0.4925], ["O", 0.1275, 0.2671, 0.2209], ["O", 0.6564, 0.6526, 0.668], ["Tm", 0.1247, 0.1084, 0.6159], ["O", 0.6402, 0.2095, 0.3292], ["O", 0.3825, 0.8081, 0.9084], ["O", 0.2586, 0.3871, 0.8376], ["O", 0.8496, 0.8963, 0.3246], ["Al", 0.1047, 0.4219, 0.8988], ["O", 0.8429, 0.9, 0.9053], ["O", 0.1501, 0.2164, 0.4552], ["O", 0.3016, 0.178, 0.6411], ["Al", 0.5875, 0.6513, 0.1371], ["Al", 0.4588, 0.9046, 0.2064], ["Al", 0.8298, 0.0318, 0.9915], ["O", 0.7344, 0.4459, 0.9974], ["O", 0.54, 0.026, 0.928], ["O", 0.8369, 0.6524, 0.893], ["Tm", 0.996, 0.7815, 0.9651], ["O", 0.2166, 0.9418, 0.5593], ["O", 0.7756, 0.0791, 0.4745], ["O", 0.381, 0.8471, 0.34], ["O", 0.7973, 0.8377, 0.585], ["Al", 0.9982, 0.9094, 0.2548]]}, "structure_after_r2scan": {"lattice_angstrom": [[11.035, -0.008, -0.232], [-0.008, 10.887, 0.113], [-0.232, 0.113, 11.251]], "sites_fractional": [["O", 0.4018, 0.234, 0.0061], ["O", 0.8463, 0.1615, 0.2573], ["O", 0.9378, 0.5933, 0.585], ["O", 0.9937, 0.9481, 0.5555], ["Al", 0.4574, 0.0901, 0.0548], ["O", 0.7675, 0.145, 0.8908], ["O", 0.5702, 0.6312, 0.9564], ["Al", 0.5827, 0.3669, 0.2471], ["Al", 0.7758, 0.3658, 0.1116], ["Al", 0.6479, 0.819, 0.6564], ["O", 0.9296, 0.3397, 0.1315], ["Al", 0.2572, 0.8769, 0.0061], ["Al", 0.3632, 0.6744, 0.293], ["O", 0.5259, 0.2138, 0.7613], ["Al", 0.8041, 0.2245, 0.3918], ["O", 0.9555, 0.0971, 0.0415], ["Al", 0.7811, 0.5729, 0.6076], ["Al", 0.0392, 0.333, 0.4971], ["Al", 0.9813, 0.1818, 0.1749], ["Al", 0.481, 0.1578, 0.3433], ["O", 0.0465, 0.2946, 0.6488], ["O", 0.1276, 0.9534, 0.9536], ["O", 0.9454, 0.4077, 0.8677], ["O", 0.6779, 0.004, 0.6992], ["Al", 0.6344, 0.1057, 0.8173], ["Al", 0.0456, 0.6559, 0.6925], ["O", 0.311, 0.4922, 0.5996], ["O", 0.9165, 0.8177, 0.1397], ["O", 0.7399, 0.4234, 0.2573], ["O", 0.734, 0.0028, 0.1243], ["O", 0.5411, 0.7939, 0.5363], ["Al", 0.0635, 0.0975, 0.9285], ["O", 0.8865, 0.3395, 0.4549], ["Tm", 0.8874, 0.271, 0.7432], ["Tm", 0.3519, 0.3597, 0.4804], ["O", 0.1231, 0.5536, 0.7883], ["Al", 0.2394, 0.5954, 0.0775], ["Al", 0.7461, 0.8438, 0.2007], ["O", 0.3738, 0.645, 0.7551], ["O", 0.1808, 0.7431, 0.0478], ["O", 0.6688, 0.7858, 0.0704], ["O", 0.5328, 0.4541, 0.7825], ["O", 0.248, 0.5766, 0.235], ["O", 0.5983, 0.8629, 0.3022], ["Al", 0.6026, 0.7179, 0.3957], ["Tm", 0.4897, 0.5851, 0.6144], ["O", 0.3545, 0.558, 0.9856], ["O", 0.644, 0.2652, 0.1182], ["O", 0.6957, 0.6712, 0.2547], ["O", 0.769, 0.447, 0.7164], ["Tm", 0.5179, 0.4191, 0.9687], ["Al", 0.3954, 0.1368, 0.7087], ["Al", 0.7889, 0.557, 0.3283], ["Tm", 0.8927, 0.93, 0.7316], ["O", 0.9955, 0.0925, 0.7807], ["Tm", 0.0736, 0.4432, 0.2269], ["O", 0.7122, 0.2365, 0.6482], ["O", 0.5419, 0.492, 0.1497], ["O", 0.1338, 0.6978, 0.5714], ["O", 0.4334, 0.9806, 0.6957], ["Al", 0.6651, 0.1053, 0.5716], ["Al", 0.4725, 0.9142, 0.8331], ["O", 0.0658, 0.0202, 0.2658], ["Al", 0.0421, 0.6132, 0.4486], ["O", 0.2736, 0.125, 0.8047], ["O", 0.1256, 0.2458, 0.9488], ["O", 0.3301, 0.0946, 0.3528], ["O", 0.4456, 0.7283, 0.1642], ["O", 0.7176, 0.5985, 0.4618], ["O", 0.3612, 0.9638, 0.0968], ["O", 0.9447, 0.5727, 0.3201], ["O", 0.5315, 0.0883, 0.4857], ["O", 0.5234, 0.0755, 0.2053], ["Al", 0.8519, 0.9391, 0.4745], ["Al", 0.6963, 0.7448, 0.9242], ["Al", 0.2729, 0.5172, 0.7439], ["Al", 0.1737, 0.1264, 0.3282], ["O", 0.1167, 0.4598, 0.4326], ["O", 0.0021, 0.7792, 0.7754], ["Al", 0.2767, 0.2443, 0.9056], ["Al", 0.6868, 0.1294, 0.2051], ["O", 0.1163, 0.4975, 0.0422], ["Al", 0.6027, 0.3508, 0.6886], ["O", 0.5974, 0.8196, 0.8113], ["Al", 0.8111, 0.4968, 0.8684], ["O", 0.4471, 0.3163, 0.3143], ["O", 0.0649, 0.7778, 0.377], ["O", 0.5313, 0.3996, 0.5535], ["Al", 0.4227, 0.6705, 0.8997], ["Tm", 0.399, 0.9409, 0.4938], ["O", 0.4712, 0.6169, 0.3978], ["Al", 0.1129, 0.8481, 0.5126], ["O", 0.1228, 0.2478, 0.2285], ["O", 0.678, 0.6596, 0.6828], ["Tm", 0.1414, 0.1155, 0.6322], ["O", 0.6483, 0.2189, 0.3389], ["O", 0.3704, 0.8251, 0.9102], ["O", 0.2629, 0.3895, 0.843], ["O", 0.8443, 0.8879, 0.3318], ["Al", 0.1032, 0.4212, 0.9022], ["O", 0.8311, 0.8945, 0.9116], ["O", 0.1126, 0.1951, 0.4548], ["O", 0.3199, 0.204, 0.5889], ["Al", 0.5819, 0.6509, 0.1237], ["Al", 0.4537, 0.8876, 0.2206], ["Al", 0.8162, 0.0289, 0.9967], ["O", 0.723, 0.4293, 0.9759], ["O", 0.5338, 0.0335, 0.9254], ["O", 0.8287, 0.6503, 0.911], ["Tm", 0.9898, 0.7699, 0.9733], ["O", 0.2232, 0.9517, 0.5506], ["O", 0.7951, 0.0887, 0.4873], ["O", 0.3517, 0.8341, 0.3333], ["O", 0.7847, 0.8492, 0.5826], ["Al", 0.9914, 0.8758, 0.267]]}, "run_times": ["r²SCAN and HSE06 on the channel's crystal in our DFT code (8 atoms): 46 s on 16 vCPUs (Intel Xeon).", "melt and quench of the insulator on the channel with PET-MAD, 10 runs (250 atoms): 605 to 2,055 s each on 16 vCPUs (AMD EPYC, Intel Xeon).", "r²SCAN relaxation of the stack in our DFT code, 10 runs (250 atoms): 221 to 804 s each on 16 vCPUs (AMD EPYC, Intel Xeon).", "melt, quench and vibrations of the glass with PET-MAD, on its energy's gradient, 6 runs (115 atoms): 3,694 to 4,241 s each on 4 vCPUs (AMD EPYC).", "r²SCAN relaxation of the glass in our DFT code, 6 runs (115 atoms): 102 to 373 s each on 16 vCPUs (AMD EPYC, Intel Xeon).", "levels of the glass in our DFT code, once with HSE06 and twice with dielectric-dependent PBE0, 6 runs (115 atoms): 156 to 383 s each on 16 vCPUs (AMD EPYC, Intel Xeon)."]}